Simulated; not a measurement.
{"formula": "Sc2MgIr5B2", "space_group": "P4/mbm", "property": "optical response and colour of a metal", "method": {"name": "r²SCAN", "program": "dft", "known_error": "In our tests on 21 metals, its reflectance near 633 nm missed the measured one by 4 percentage points in the median, but by 19 to 28 in copper, TiN and AuAl₂, and in an earlier test by 38 in VN."}, "notes": ["The spectrum is that of independent particles, without local fields or spin–orbit coupling. The free electrons' damping isn't calculated, but taken as 0.1 eV. The transitions between bands are smeared by 0.1 eV, and their lifetimes, which would smooth peaks and dips, are left out.", "A reflectance is a flat surface's at normal incidence, and the colour is that of its mirror reflection in daylight. They and ε are means over polarisations. The film is free-standing and has that mean ε, and the sunlight is AM1.5G. The sphere is far smaller than the wavelength, and a value for a range is a mean over photon energy.", "The lowest plasmon is taken as the first energy at which ε₁ rises through zero with an ε₂ under 2, or under 5 if that zero is sharp. The strongest peak of energy loss can lie far higher. Over 8 eV ε₁ often grazes zero, so the plasmon can be many eV wide, and another zero could have counted. Its energy hasn't been tested against measurement."], "values": {"unscreened_plasma_energy_of_free_electrons_eV": 3.4, "least_unscreened_plasma_energy_over_polarisations_eV": 2.83, "polarisation_of_plasmon_and_onset": "along c", "lowest_plasmon_eV": 22.48, "interband_onset_eV": null, "reflectance_percent": {"450 nm": 49, "550 nm": 52, "633 nm": 52, "650 nm": 52}, "permittivity_at_633_nm": {"ε1": 11, "ε2": 24}, "interband_ε2": {"0.5 eV": 22, "0.75 eV": 14, "1 eV": 14, "1.25 eV": 14, "1.5 eV": 20, "2 eV": 24, "3 eV": 15, "5 eV": 12}, "colour_CIELAB": {"L*": 77, "a*": -2, "b*": 3, "C*": 4}, "sunlight_absorbed_by_an_opaque_piece_percent": 49, "daylight_through_a_10_nm_film_percent": 19, "width_of_hyperbolic_range_eV": 0.0, "absorption_of_a_small_sphere_in_water_um2_per_um3": {"400 to 700 nm": 12, "700 to 1350 nm": 4.5}, "mean_interband_ε2_from_800_to_2500_nm": 15}, "structure": {"cell": {"a": 9.483, "c": 3.012}, "sites": [["Sc", "4g", 0.1778, 0.6778, 0], ["Mg", "2a", 0, 0, 0], ["Ir", "2c", 0, 0.5, 0.5], ["Ir", "8j", 0.0694, 0.2202, 0.5], ["B", "4g", 0.3748, 0.8748, 0]], "relaxed_in": "r²SCAN", "starting_structure": "a calculated one from the Alexandria database"}, "ground_state": {"method": "r²SCAN", "program": "dft", "energy_above_hull_meV_per_atom": 0, "magnetic_order": "none"}, "notes_on_the_results": {"notes": ["The free electrons' plasma energy is 3.40 eV (2.8 across c and 4.3 along c). The plasmon is given for light polarised along c, where the crystal conducts best. That polarisation's ε₁ first rises through zero at 1.08 eV, but with an ε₂ of 12 that is too damped to count as a plasmon. The lowest zero that is sharp, or has little loss, is the plasmon at 22.48 eV.", "Up to 8 eV, the mean ε₂ of the transitions between bands has a local peak of 23 at 2.0 eV. For light polarised along c, the ε₂ of the transitions between bands is already over 1 at 0.3 eV, the lowest energy that is looked at, so no onset is given. A clear window, in which it stays under 1 just above the plasmon, is looked for only where the plasmon lies under 5 eV.", "The absorption of a small sphere of it in water has no strong, clear peak between 0.5 and 5 eV, but rises to 44 μm² per μm³ by 5 eV. The sphere's plasmon needs ε₁ near −3.5 and a small ε₂.", "From 5.45 eV to 5.79 eV, ε₁ is negative for one polarisation and positive for another, and that is the widest of several such stretches. But to count as hyperbolic it has to be larger in size than ε₂ in both, and no such range is 0.05 eV wide. Within that stretch it comes nearest at 5.68 eV, where ε is −0.42 + 10i across c and 0.40 + 10i along c."]}, "run_times": {"this_property": ["r²SCAN single point with independent-particle optics (20 atoms, 224 k-points, 112-point k-mesh for the optics, 279 bands, k·p interpolation between the k-points): 7.2 min on 4 vCPUs (Intel Xeon)."]}}